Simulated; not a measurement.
{"formula": "LiCa7Ge3H3", "space_group": "Pnma", "property": "point defect", "of": {"defect": "interstitial H"}, "method": {"name": "HSE06 supercell at one k-point, with the atoms held where r²SCAN left them after a search in PBEsol, and corrected for its size", "program": "VASP 6.6.1, with our DFT code for the band gap and the permittivities, and pydefect 0.10.1 for the correction", "known_error": "Hydrogen's levels were 0.09 eV from measured ones on average in eight semiconductors."}, "notes": ["Charges from +1 to −1 were calculated, in a supercell of 112 atoms whose images lie 13.1 Å apart. There, at one mean-value k-point, away from Γ, VASP relaxed twelve defect structures with PBEsol, and then, with r²SCAN, the best at each charge that the defect held. A relaxation stops, often at its first step in the second functional, once it is predicted to gain under 4 meV more in the first or 8 meV in the second, and that gain is counted. One that runs out of steps may have up to 50 meV left. The size correction (after Kumagai and Oba) uses a static permittivity of 21 to 31 by axis.", "Only its likeliest places were calculated, so a lower one may have been missed. Only the nearest neighbours are listed, so longer bonds may be left out."], "caution": "Some of these results are doubtful; see the notes after them.", "structure": {"cell": {"a": 9.822, "b": 13.714, "c": 8.727}, "sites": [["Li", "4c", 0.135, 0.25, 0.2443], ["Ca", "4c", 0.3838, 0.25, 0.8047], ["Ca", "8d", 0.0892, 0.1101, 0.945], ["Ca", "8d", 0.1135, 0.6105, 0.6698], ["Ca", "8d", 0.1847, 0.119, 0.5457], ["Ge", "4c", 0.3929, 0.25, 0.4235], ["Ge", "8d", 0.1317, 0.5251, 0.2875], ["H", "4c", 0.0234, 0.25, 0.4597], ["H", "4c", 0.1334, 0.25, 0.748], ["H", "4c", 0.2479, 0.25, 0.0408]], "relaxed_in": "r²SCAN", "starting_structure": "a calculated one from the Materials Project"}, "values": {"host_band_gap_eV": 1.24, "stable_charges": [1, -1], "transition_levels": [{"charges": "+1/-1", "above_valence_band_eV": 0.54, "below_conduction_band_eV": 0.7}]}, "ground_state": {"method": "r²SCAN", "program": "our DFT code", "energy_above_hull_meV_per_atom": 0, "magnetic_order": "none"}, "notes_on_the_results": {"notes": ["VASP then ran HSE06 on three of the defect's structures and on the perfect cell, with the atoms held. Those are the states that were stable in r²SCAN or might become so, and the hybrid hasn't tested any other charge. The valence-band top is the perfect cell's highest level, moved by r²SCAN's step from its k-point to the true top, and the gap of 1.2 eV is HSE06's by our DFT code.", "As the Fermi level rises through the gap, the defect's charge goes from +1 to −1. (+1/−1) lies 0.54 eV above the valence-band top and 0.70 eV below the conduction-band bottom. It takes more than one electron at once (negative U), and there the charge 0 lies 0.32 eV higher.", "Counting from the valence-band top, the study from r²SCAN's energies, in the same gap, has (+1/−1) at 0.49 eV.", "At a charge of −1, it has 4 Ca at 2.13 to 2.28 Å. At a charge of +1, it has 1 Ge at 1.64 Å.", "Not every starting structure settled in the search for a distortion that traps a hole at a charge of −1, so a lower state at a charge of 0 may have been missed.", "The remaining notes are on the crystal's structure and ground state.", "At its size, the gap in r²SCAN is typically 20 to 40% too narrow, by our tests, and can be under half the real one."]}, "run_times": {"this_property": ["Our DFT code, r²SCAN single point (56 atoms, 8 k-points): 48 s on 4 vCPUs (Intel Xeon).", "Our DFT code, HSE06 single point with band energies (56 atoms, 4 k-points, bands at 1 k-point): 3.8 min on 32 vCPUs (Intel Xeon).", "Our DFT code, r²SCAN single point with band energies (56 atoms, 24 k-points, bands at 4 k-points): 18 s on 16 vCPUs (AMD EPYC).", "Our DFT code, r²SCAN DFPT Γ-point phonons, permittivity and Born charges with their ground state (56 atoms, 24 k-points, further k-points of its own for the field's response): 9.5 min on 16 vCPUs (AMD EPYC).", "pydefect, finite-size charge corrections, 22 runs: 2 to 4 s each on 4 vCPUs, summing to 52 s.", "Its runs, timed or not, include those on the perfect crystal, and the semilocal search for the defect's structures."]}}